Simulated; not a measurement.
{"formula": "C12H12NaO12Y", "space_group": "C222_1", "property": "band gap", "method": {"name": "HSE06, without phonons or spin–orbit coupling, but for the values that name the coupling", "program": "dft", "known_error": "In our tests on 150 semiconductors to which it gave 1 to 4 eV, HSE06 missed the measured gap by 0.3 eV on average, and was up to about 1 eV too narrow in ionic ones."}, "notes": ["Coordinates of k are in the reciprocal axes of the conventional cell."], "values": {"band_gap_eV": 3.77, "gap_type": "direct", "valence_top_at": "zone-boundary point k = (0, 1, 0)", "conduction_bottom_at": "zone-boundary point k = (0, 1, 0)", "least_direct_gap_eV": 3.77, "band_gap_with_spin_orbit_eV": 3.77}, "structure": {"cell": {"a": 6.786, "b": 30.297, "c": 7.394}, "sites": [["Na", "4b", 0, 0.1416, 0.25], ["Y", "4b", 0, 0.6955, 0.25], ["H", "8c", 0.12, 0.1038, 0.5959], ["H", "8c", 0.1082, 0.0985, 0.912], ["H", "8c", 0.1107, 0.3496, 0.3831], ["H", "8c", 0.1846, 0.0515, 0.2426], ["H", "8c", 0.1847, 0.0306, 0.7616], ["H", "8c", 0.2229, 0.2913, 0.2285], ["C", "4b", 0, 0.4152, 0.25], ["C", "4b", 0, 0.4644, 0.25], ["C", "4b", 0, 0.5561, 0.25], ["C", "4b", 0, 0.605, 0.25], ["C", "8c", 0.0917, 0.2865, 0.3121], ["C", "8c", 0.1084, 0.2431, 0.4128], ["C", "8c", 0.178, 0.4875, 0.2563], ["C", "8c", 0.1784, 0.4668, 0.7454], ["O", "8c", 0.0097, 0.1007, 0.5139], ["O", "8c", 0.043, 0.2419, 0.5707], ["O", "8c", 0.0775, 0.3207, 0.443], ["O", "8c", 0.1595, 0.3949, 0.2837], ["O", "8c", 0.1617, 0.3739, 0.7539], ["O", "8c", 0.1831, 0.2104, 0.3316]], "relaxed_in": "r²SCAN+rVV10", "starting_structure": "a measured one from the Crystallography Open Database"}, "ground_state": {"method": "r²SCAN+rVV10", "program": "dft", "energy_above_hull_meV_per_atom": 133, "band_gap_eV": 3.04, "magnetic_order": "none"}, "notes_on_the_results": {"notes": ["Spin–orbit coupling doesn't change the gap in r²SCAN on this structure, and so is taken not to change HSE06's."]}, "run_times": {"this_property": ["HSE06 single point with band energies (76 atoms, 9 k-points, bands at 5 k-points): 53 s on 16 vCPUs (AMD EPYC).", "r²SCAN single point, 2 runs (76 atoms): 13 s (15 k-points) and 25 s (60 k-points) on 16 vCPUs (AMD EPYC).", "r²SCAN single point with band energies, 2 runs (76 atoms, 15 k-points): 12 s (bands at 4 k-points) and 29 s (bands at 33 k-points) on 16 vCPUs (AMD EPYC).", "r²SCAN+SOC single point with band energies (76 atoms, 15 k-points, with a search for the band edges over many further k-points): 3.8 min on 16 vCPUs (AMD EPYC).", "Together these used 96 vCPU-minutes.", "Of these, the runs added for a study of the band edges with spin–orbit coupling (methods run: r²SCAN, r²SCAN+SOC) used 82 vCPU-minutes.", "A calculation may also rest on runs that weren't added for it."]}}